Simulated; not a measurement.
{"formula": "GeTe", "space_group": "R3m", "property": "point defect", "of": {"defect": "interstitial Mn"}, "method": {"name": "DD-RSH-CAM supercell at one k-point, with the atoms relaxed from where r²SCAN+rVV10 left them after a search in PBEsol, and corrected for its size, with r²SCAN+rVV10's changes of energy in a larger supercell of 100 atoms", "program": "VASP 6.6.1, with our DFT code for the band gap and the permittivities, our DFT code for the step to the valence-band top and the gap's change on relaxing, and pydefect 0.10.1 for the correction", "known_error": "Only four levels of V to Ni in semiconductors were checked, which were 0.5 eV from measured ones on average and up to 1.2; those tests had no larger supercell and no relaxation in the hybrid. This method failed a later check on impurities in Ge, which was that check's only host with a gap under 1 eV. It missed 3 of 7 measured levels, and we allowed at most a fifth. With each missed one put at a band edge, it was off by 30% of the gap on average, and a guess of mid-gap by 38%. That leaves out 23 more, which it hadn't settled or hadn't been run for. Any check of this hybrid's levels against measurement, here or in the notes, used r²SCAN's step from the supercell's highest filled level to the valence-band top. None was repeated with the hybrid's own step, which is used here. That step is calculated in our DFT code, and is taken to be the same in VASP. VASP's relaxation of the perfect crystal in the hybrid isn't borne out by our DFT code, in which it raises the energy by 0.4 meV per atom, so its effect on the band edges is unsure."}, "notes": ["Charges from +3 to −3 were calculated, in a supercell of 50 atoms whose images lie 10.8 Å apart. There, at one mean-value k-point, away from Γ, VASP relaxed 36 defect structures with PBEsol, and then, with r²SCAN+rVV10, the best at each charge that the defect held. A relaxation stops, often at its first step in the second functional, once it is predicted to gain under 4 meV more in the first or 8 meV in the second, and that gain is counted. One that runs out of steps may have up to 50 meV left. The size correction (after Kumagai and Oba) uses a static permittivity of 39 to 104 by axis.", "Where Mn has a partly filled d or f shell, its levels are less sure, since its starting structures and spins come from semilocal functionals, and a hybrid too can misplace such a shell.", "Only its likeliest places were calculated, so a lower one may have been missed. Only the nearest neighbours are listed, so longer bonds may be left out.", "The remaining notes are on the crystal's structure and ground state.", "A real form can lie above another if it is made at high pressure or temperature. DFT can also misrank two forms, as r²SCAN puts rutile above anatase, and hcp Co above bcc.", "Without spin–orbit coupling, a narrow gap in r²SCAN+rVV10 of a compound of Sb, Te, Hg or Tl can be too wide as well as too narrow."], "caution": "Some of these results are doubtful; see the notes after them.", "structure": {"cell": {"a": 4.172, "c": 10.81}, "sites": [["Ge", "3a", 0, 0, 0], ["Te", "3a", 0, 0, 0.4677]], "relaxed_in": "r²SCAN+rVV10", "starting_structure": "a calculated one from the Materials Project"}, "values": {"host_band_gap_eV": 0.56, "stable_charges": [2, 1, 0], "further_charges_may_be_stable": true, "transition_levels": [{"charges": "+2/+1", "above_valence_band_eV": null, "below_conduction_band_eV": null}, {"charges": "+1/0", "above_valence_band_eV": null, "below_conduction_band_eV": null}]}, "ground_state": {"method": "r²SCAN+rVV10", "program": "our DFT code", "energy_above_hull_meV_per_atom": 24, "magnetic_order": "none"}, "notes_on_the_results": {"notes": ["VASP then relaxed the perfect cell and six of the defect's structures in DD-RSH-CAM, on the same lattice but without dispersion forces. The perfect cell's atoms moved by up to 0.01 Å, which gained 0.01 eV, and the defect's structures were given the same moves beforehand. The valence-band top is the perfect cell's highest level, moved by DD-RSH-CAM's own step from its k-point to the true top, and the gap of 0.6 eV is DD-RSH-CAM's by our DFT code. These values leave out spin–orbit coupling, which narrows the ground state's gap by 0.08 eV. The step from the perfect cell's highest filled level to the valence-band top is 0.46 eV, by two DD-RSH-CAM runs in our DFT code: the relaxed perfect supercell at its one k-point, and the crystal's own cell on a k-mesh, with its atoms given that part of the supercell's moves which keeps the crystal's symmetry. Having only one k-point shifts that level, usually downwards through the exact exchange, and counting the step from it cancels that error. DD-RSH-CAM's share of exact exchange falls from 100% at short range to 3% at long range, which is the inverse of the crystal's electronic permittivity, and is half way between at 0.4 Å.", "A carrier is widely spread in the hybrid. In so small a cell its exchange with itself and the size correction then make its level too deep, so that isn't settled.", "With r²SCAN+rVV10, VASP also relaxed the states that are stable or nearly so in a larger supercell, of 100 atoms whose images lie 14.0 Å apart, and corrected them likewise. That changed their energies by −0.02 eV at +2, +0.02 eV at +1 and +0.02 eV at 0. DD-RSH-CAM wasn't run in that cell, and its energies at those charges are given the same changes.", "As the Fermi level rises through the gap, the defect's charge goes from +2 to +1, then 0. (+2/+1) isn't settled, and came out 0.43 eV above the valence-band top and 0.13 eV below the conduction-band bottom. (+1/0) isn't settled: at a charge of 0, a further electron may well be held like the one before it, but this method can't show by how much. It isn't known whether the defect can turn negative.", "Counting from the valence-band top, the study from r²SCAN+rVV10's energies, in HSE06's gap of 0.7 eV, has (+2/+1) at 0.32 eV; (+1/0) not settled. That puts (+2/+1) 0.41 eV below HSE06's conduction-band bottom.", "At a charge of +2, with five unpaired electrons and 95% of the atoms' spin on one Mn, it has 4 Te at 2.77 to 2.82 Å and 4 Ge at 2.85 to 2.94 Å. At a charge of +1, with four unpaired electrons and 88% of the atoms' spin on one Mn, it has 4 Te at 2.79 to 2.82 Å and 4 Ge at 2.87 to 2.91 Å.", "In DD-RSH-CAM some of the charge is in a band at a charge of 0, −1 and −2, so those are left out.", "The defect's own relaxation in DD-RSH-CAM gained 0.09 eV at +2 and 0.22 eV at +1. At a charge of +1 a carrier has a wide orbital, which in so small a cell gains up to 0.05 eV too much by exchange with itself, so it may be bound that much less.", "These further numbers aren't settled. A state at a charge of 0 isn't counted, since some of the charge is in a band. A state at a charge of −3 isn't counted, since a carrier is held only weakly or loosely, and a distortion that wasn't calculated might trap it. If they are counted, then by DD-RSH-CAM's own states, at +2, +1, 0, −1, −2 and −3, (+1/0) lies 0.08 eV inside the conduction band, and the uncounted state at a charge of −3 misses being stable by 0.06 eV. The energy of so spread an electron depends on the cell. At its one k-point, the perfect crystal's lowest empty level lies 0.36 eV above the conduction-band bottom, and the electron gains up to 0.05 eV by exchange with itself.", "The functionals r²SCAN+rVV10, HSE06 and DD-RSH-CAM agree that this defect can turn positive (a donor level), and that it is stable at a charge of +2, +1 and 0. A level counts here however deep it is, and needn't dope the crystal. Further charges may be stable in each. The one level that can be compared is (+2/+1): r²SCAN+rVV10 and HSE06 put it 44% and 67% of the way up their gaps, and differ by 23% of the gap. Levels that aren't settled in r²SCAN+rVV10, HSE06 or DD-RSH-CAM are left out of this comparison, and the functionals may differ more on those. These results aren't independent: each hybrid starts from r²SCAN+rVV10's structures and spins and tries no other charge, and r²SCAN+rVV10 takes HSE06's band edges.", "The remaining notes are on the crystal's structure and ground state.", "The crystal lies 24 meV per atom above another structure of this formula, one from Alexandria in space group R-3m, whose strongest bonds, judged by their lengths, form layers."]}, "run_times": {"this_property": ["Our DFT code, r²SCAN DFPT permittivity and Born charges with their ground state (2 atoms, 9×9×9 k-mesh, 18×18×18 k-mesh for the density and further k-points of its own for the field's response): 2.1 min on 4 vCPUs (Intel Xeon 6975P-C).", "Our DFT code, RPA@r²SCAN dielectric matrix at one q-point with its ground state (2 atoms, 2×2×2 k-mesh, 488 empty bands, 150 eV screening cutoff): 3 s on 4 vCPUs (AMD EPYC).", "Our DFT code, DD-RSH-CAM single point (2 atoms, 7×7×7 k-mesh): 14 s on 16 vCPUs (AMD EPYC).", "Our DFT code, DD-RSH-CAM's screened stand-in single point with band energies (2 atoms, 7×7×7 k-mesh, bands at 8 k-points): 44 s on 16 vCPUs (AMD EPYC).", "Our DFT code, r²SCAN single point, 2 runs (2 atoms): 4 s (9×9×9 k-mesh) and 7 s (196 k-points) on 4 vCPUs (Intel Xeon).", "Our DFT code, r²SCAN single point with band energies, 4 runs (2 atoms): from 4 s (432 k-points, bands at 45 k-points) to 12 s (432 k-points, bands at 249 k-points) on 4 vCPUs, summing to 24 s.", "Our DFT code, HSE06 single point with band energies (2 atoms, 7×7×7 k-mesh, bands at 8 k-points): 24 s on 16 vCPUs (AMD EPYC).", "Our DFT code, r²SCAN DFPT Γ-point phonons, permittivity and Born charges with their ground state (2 atoms, 9×9×9 k-mesh, 18×18×18 k-mesh for the density and further k-points of its own for the field's response): 2.0 min on 4 vCPUs (AMD EPYC).", "pydefect, finite-size charge corrections, 47 runs: 1 to 3 s each on 4 vCPUs, summing to 1.8 min.", "Our DFT code, DD-RSH-CAM single point of the perfect supercell for the step to the valence-band top (50 atoms, 1 k-point): 32 s on 16 vCPUs (Intel Xeon).", "Our DFT code, DD-RSH-CAM single point with band edges, on the relaxed atoms, for the step to the valence-band top (2 atoms, 448 k-points): 25 s on 16 vCPUs (Intel Xeon).", "Our DFT code, DD-RSH-CAM single point with band edges for the step to the valence-band top (2 atoms, 448 k-points): 35 s on 16 vCPUs (Intel Xeon).", "Its runs, timed or not, include those on the perfect crystal, and the semilocal search for the defect's structures."]}}